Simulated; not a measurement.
{"formula": "Si2BP", "space_group": "I-42d", "property": "surface energy and band edges", "of": {"face": "(0 0 1)", "terminations": ["2 Si, with BP at 1.23 Å beneath it as cut", "BP, with 2 Si at 1.23 Å beneath it as cut"]}, "method": {"name": "r²SCAN on a slab, with HSE06 for the band edges that are marked so", "program": "dft", "known_error": "In our tests on ten faces, ionisation energies were on average 0.4 eV off in HSE06 and 0.8 in r²SCAN, and up to 1.1 and 1.7 too low (MgO), and seven faces' affinities 0.3 and 0.4 eV off on average, and up to 0.9 and 1.2; the surface energy is untested."}, "notes": ["The band edges are the crystal's own, and leave out the face's states in the gap, which either side may hold.", "The cut breaks 8.1 Si–B (2.01 Å) and 8.1 Si–P (2.29 Å) bonds per nm², for the two new faces together.", "The slab's two sides differ, so its energy and stress are their means, and any pair of numbers is in the order of the terminations.", "The slab is bare and stoichiometric. A learned potential (PET-OMat) chose its cut and starting positions, from which r²SCAN relaxed it, with its middle held. A reconstruction may have been missed."], "caution": "Some of these results are doubtful; see the notes after them.", "structure": {"cell": {"a": 4.966, "c": 9.861}, "sites": [["Si", "8d", 0.2011, 0.25, 0.125], ["B", "4a", 0, 0, 0], ["P", "4b", 0, 0, 0.5]], "relaxed_in": "r²SCAN", "starting_structure": "a calculated one from the Alexandria database", "slab": {"atoms": 40, "thickness_A": 24.7, "surface_cell": {"a": 4.97, "b": 4.97, "gamma": 90.0}}}, "values": {"mean_surface_energy_J_per_m2": 1.81, "ionisation_energy_eV": [5.18, 5.24], "electron_affinity_eV": [4.63, 4.69], "ionisation_energy_hse06_eV": [5.54, 5.38], "electron_affinity_hse06_eV": [4.59, 4.44], "empty_surface_states_below_conduction_bottom_eV": 0.44, "mean_tensile_surface_stress_averaged_over_directions_N_per_m": 1.6, "outer_atoms_move_out_from_slab_middle_A": [{"Si": {"least": -0.5, "greatest": 0.12}}, {"P": 0.06, "B": -0.45}]}, "ground_state": {"method": "r²SCAN", "program": "dft", "energy_above_hull_meV_per_atom": 38, "magnetic_order": "none"}, "notes_on_the_results": {"notes": ["Relaxing forms new B–P bonds of 1.93 Å.", "The slab has a gap of at most 0.2 eV, because its faces have states of their own or charge passes between them. Moments or a larger reconstruction could widen the gap and lower the energy.", "HSE06 was run on a mesh that is coarse for a slab with no gap, so its band edges are less sure.", "Another cut of this face gives 1.91 J/m², as the mean of its two sides.", "The remaining notes are on the crystal's structure and ground state.", "At its size, the gap in r²SCAN is typically 20 to 40% too narrow, by our tests, and can be under half the real one."]}, "run_times": {"this_property": ["The learned potential PET-OMat, first guess at the structure, which DFT may not use (8 atoms): 8 s on 4 vCPUs (Intel Xeon).", "The learned potential PET-OMat, screening and relaxations of candidate slabs, 3 runs (at most 128 atoms): from 65 s (1 face) to 4.5 min (13 faces) on 16 vCPUs (AMD EPYC), summing to 7.2 min.", "r²SCAN single point, 23 runs: from 9 s (24 atoms, 25 k-points, cell with vacuum) to 4.5 min (80 atoms, 66 k-points, cell with vacuum) on 16 vCPUs, summing to 19 min.", "r²SCAN single point, 6 runs: from 12 s (8 atoms, 252 k-points) to 2.9 min (8 atoms, 1,656 k-points) on 4 vCPUs (Intel Xeon), summing to 4.8 min.", "r²SCAN single point, 5 runs: from 13 s (16 atoms, 144 k-points) to 72 s (32 atoms, 20 k-points, cell with vacuum) on 4 vCPUs, summing to 3.5 min.", "r²SCAN single point (24 atoms, 121 k-points, cell with vacuum): 22 s on 16 vCPUs (AMD EPYC).", "r²SCAN relaxation in a fixed cell (32 atoms, 16 k-points, cell with vacuum, 5 steps): 4 s on one H100 GPU.", "r²SCAN relaxation in a fixed cell (24 atoms, 25 k-points, cell with vacuum, 7 steps): 23 s on 4 vCPUs (AMD EPYC 9R45).", "r²SCAN relaxation in a fixed cell, 2 runs (cell with vacuum): 32 s (48 atoms, 10 k-points, 6 steps) and 52 s (24 atoms, 64 k-points, 3 steps) on 16 vCPUs (Intel Xeon).", "r²SCAN relaxation in a fixed cell, 10 runs (cell with vacuum): from 29 s (80 atoms, 10 k-points, 5 steps) to 76 s (40 atoms, 64 k-points, 7 steps) on 16 vCPUs, summing to 6.9 min.", "r²SCAN single point with band energies, 5 runs (cell with vacuum): from 19 s (48 atoms, 20 k-points, bands at 16 k-points) to 2.3 min (80 atoms, 20 k-points, bands at 17 k-points) on 16 vCPUs, summing to 5.4 min.", "r²SCAN single point with band energies (8 atoms, 147 k-points, bands at 1 k-point): 8 s on 4 vCPUs (Intel Xeon).", "HSE06 single point with band energies (8 atoms, 147 k-points, bands at 2 k-points): 11 s on 16 vCPUs (AMD EPYC).", "HSE06 single point, 6 runs (cell with vacuum): from 16 s (24 atoms, 12 k-points) to 90 s (48 atoms, 8 k-points) on 16 vCPUs, summing to 5.1 min.", "Together these used 13 vCPU-hours and 4 s of an H100.", "These runs were for 6 cuts of its faces together."]}}